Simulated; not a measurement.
{"formula": "HgZnTe2", "space_group": "Cm", "property": "lattice thermal conductivity", "of": {"temperature_K": 300}, "method": {"name": "the phonons' Boltzmann equation with three-phonon, four-phonon and isotope scattering, and wave-like tunnelling between branches, on forces from r²SCAN+rVV10", "program": "The DFT code, phono3py 4.13 and FourPhonon 1.3, with our own scripts for the force constants", "known_error": "In our test of r²SCAN near 300 K on 7 crystals with such strongly damped phonons, it was typically a factor of 1.4 from the measured value, and mostly too low."}, "notes": ["Hg and Zn are ordered here on sites with like surroundings, over which a real sample may mix them at random. The conductivity is the ordered model's. Scattering by disorder is left out, so the disordered alloy's may be several times lower, above all where it mixes unlike masses.", "The conductivity is a mean over directions, for the perfect lattice as it is at 0 K, whether or not that survives to this temperature.", "The force constants were fitted to the forces in 178 randomly displaced supercells, with Born charges found by perturbation theory with r²SCAN.", "The strongest bonds set the cubic forces' share, which says little of a loosely held atom.", "The carriers' medians are weighted by the heat that each mode carries, and that of the free path needn't be the product of the other two. These medians follow whichever modes still carry the heat, so more scattering can raise them.", "Branches are counted from the lowest at each wavevector.", "The phonons' mesh has 1,350 wavevectors, and a listed mode's share of the heat is that of all its equivalent wavevectors together. The modes nearest Γ also stand for the longer waves that the mesh misses, so their shares, and those of the lowest frequencies, depend on the mesh. The four-phonon rates are sampled at random, so the lifetime and share of a mode that is scattered mostly that way can be far off.", "Tunnelling between branches is in the conductivity, and is left out of the shares of the heat and of the medians.", "An element's sites are numbered in the order in which the structure lists them.", "Wavevectors q are in the reciprocal axes of the conventional cell.", "The values leave out spin–orbit coupling.", "The remaining notes are on the crystal's structure and ground state.", "The ground state's two gaps alone don't show whether spin–orbit coupling has inverted the bands.", "Without spin–orbit coupling, a narrow gap in r²SCAN+rVV10 of a compound of Sb, Te, Hg or Tl can be too wide as well as too narrow.", "With spin–orbit coupling a gap in r²SCAN+rVV10 is usually too narrow, unless the bands are inverted, so it needn't be nearer the real one than the gap without."], "caution": "Some of these results are doubtful; see the notes after them.", "values": {"conductivity_W_per_m_K": 0.99, "conductivity_by_axis_W_per_m_K": {"a": 0.82, "b": 1.3, "c": 0.91}, "principal_conductivities_W_per_m_K": [0.79, 0.93, 1.3], "isotopically_pure_conductivity_W_per_m_K": 1.0, "conductivity_in_100_nm_grains_W_per_m_K": 0.72, "conductivity_by_axis_within_one_100_nm_grain_W_per_m_K": {"a": 0.54, "b": 0.99, "c": 0.63}, "frequency_below_which_heat_is_carried_in_100_nm_grains_cm-1": {"50%": 38, "90%": 81}, "percent_of_heat_by_the_lowest_three_branches_in_100_nm_grains": 32, "lattice_thermal_diffusivity_mm2_per_s": 0.77, "isochoric_heat_capacity_MJ_per_m3_K": 1.29, "heat_carriers": {"median_free_path_nm": 13, "median_speed_km_per_s": 1.5, "median_lifetime_ps": 9.9, "percent_of_heat_capacity_that_carries_half_the_heat": 1.0}, "frequency_below_which_heat_is_carried_cm-1": {"50%": 23, "90%": 75}, "percent_of_heat_by_frequency_cm-1": {"0 to 10": 18, "10 to 20": 22, "20 to 30": 15, "30 to 40": 9, "40 to 50": 7, "50 to 60": 8, "60 to 70": 7, "70 to 80": 6, "80 to 90": 4, "over 90": 4}, "percent_of_heat_by_branch": {"1": 21, "2": 21, "3": 4, "4": 10, "5": 4, "6": 5, "7 to 24": 35}, "modes_that_carry_the_most_heat": [{"branch": 2, "at": "q = (1/5, 0, 0)", "equivalent_wavevectors": 2, "frequency_cm-1": 7, "speed_km_per_s": 1.5, "lifetime_ps": 340, "percent_of_heat": 3.5}, {"branch": 1, "at": "q = (1/5, 1/15, 0)", "equivalent_wavevectors": 4, "frequency_cm-1": 9, "speed_km_per_s": 1.6, "lifetime_ps": 120, "percent_of_heat": 2.9}, {"branch": 4, "at": "q = (1/5, 0, −1/9)", "equivalent_wavevectors": 2, "frequency_cm-1": 21, "speed_km_per_s": 3.2, "lifetime_ps": 46, "percent_of_heat": 2.3}, {"branch": 2, "at": "q = (0, 1/15, 1/9)", "equivalent_wavevectors": 4, "frequency_cm-1": 12, "speed_km_per_s": 2.1, "lifetime_ps": 56, "percent_of_heat": 2.2}, {"branch": 1, "at": "q = (0, 0, 1/9)", "equivalent_wavevectors": 2, "frequency_cm-1": 8, "speed_km_per_s": 1.7, "lifetime_ps": 160, "percent_of_heat": 2.2}, {"branch": 2, "at": "q = (0, 1/15, 0)", "equivalent_wavevectors": 2, "frequency_cm-1": 10, "speed_km_per_s": 1.9, "lifetime_ps": 100, "percent_of_heat": 1.9}, {"branch": 1, "at": "q = (0, 1/15, 0)", "equivalent_wavevectors": 2, "frequency_cm-1": 6, "speed_km_per_s": 1.2, "lifetime_ps": 260, "percent_of_heat": 1.9}, {"branch": 2, "at": "q = (1/5, 1/15, 0)", "equivalent_wavevectors": 4, "frequency_cm-1": 12, "speed_km_per_s": 1.8, "lifetime_ps": 61, "percent_of_heat": 1.7}], "heat_capacity_weighted_anharmonic_linewidth_percent_of_frequency": 4.4, "cubic_forces_at_classical_thermal_displacements_percent_of_harmonic": 25, "four_phonon_percent_of_heat_carrying_phonons_scattering": 30, "tunnelling_percent_of_conductivity": 9}, "structure": {"cell": {"a": 14.747, "b": 4.436, "c": 7.739, "beta": 99.67}, "sites": [["Hg", "2a", 0, 0, 0], ["Hg", "2a", 0.2449, 0, 0.7335], ["Zn", "2a", 0.4938, 0, 0.4837], ["Zn", "2a", 0.7486, 0, 0.2426], ["Te", "2a", 0.194, 0, 0.0683], ["Te", "2a", 0.4384, 0, 0.7892], ["Te", "2a", 0.6747, 0, 0.5302], ["Te", "2a", 0.9301, 0, 0.3169]], "relaxed_in": "r²SCAN+rVV10", "starting_structure": "a calculated one from the Alexandria database"}, "ground_state": {"method": "r²SCAN+rVV10", "program": "dft", "energy_above_hull_meV_per_atom": 8, "magnetic_order": "none"}, "notes_on_the_results": {"notes": ["The direction of the lowest principal value lies 19° from the normal to b and c.", "The conductivity would be 67% higher without four-phonon scattering, and 1% lower in the relaxation-time approximation. The rise without four-phonon scattering is more than those collisions' share suggests, partly since it rests on modes with little other scattering, which are sampled coarsely.", "Our own correction for the longest sound waves, which phono3py's mesh samples poorly, gives 12% of the conductivity.", "The grains' walls are taken to scatter every phonon. The conductivity in grains includes 0.09 W/(m K) of tunnelling, which was calculated again with the walls' scattering added to the modes' widths. The values by axis within one grain include tunnelling.", "Tunnelling isn't calculated again for the mean values without four-phonon scattering and with one isotope of each element, but is held at 0.09 W/(m K).", "By the fitted force constants, the lowest optical mode at Γ is 17 cm⁻¹, moving the atoms mostly along b, with 73% of its kinetic energy on Hg (42% on Hg1 and 32% on Hg2) and 26% on Te (14% on Te2 and 11% on Te3); and the lowest mode of the waves that double the cell, at the zone-boundary point q = (1, 0, 0), is 14 cm⁻¹, moving the atoms mostly along b, with 74% of its kinetic energy on Hg (51% on Hg1 and 24% on Hg2) and 26% on Te (18% on Te2). Under 40 cm⁻¹ the fit can be off by tens of cm⁻¹, and can hide a weak instability. A mode can be low because its atoms are heavy, so these shares needn't show which atom is held most loosely.", "At 300 K its phonons are strongly damped. Heat then also shifts their frequencies, which is left out, and can change the value by a third or more.", "A separate calculation of its harmonic spectrum, by frozen waves, found no imaginary mode at its own wavevectors."]}, "run_times": {"this_property": ["Drawing of randomly displaced supercells: 2 s on 4 vCPUs (Intel Xeon).", "r²SCAN+rVV10 single point, 162 runs: from 4 s (24 atoms, 12 k-points) to 31 s (40 atoms, 9 k-points) on 16 vCPUs, summing to 34 min.", "r²SCAN+rVV10 single point, 20 runs (24 atoms): from 16 s (2×2×2 k-mesh) to 25 s (8 k-points) on 4 vCPUs, summing to 7.7 min.", "r²SCAN DFPT permittivity and Born charges with their ground state (8 atoms, 160 k-points, further k-points of its own for the field's response): 2.3 min on 16 vCPUs (AMD EPYC).", "phono3py and FourPhonon, phonon Boltzmann transport with three-phonon scattering and randomly sampled four-phonon processes, after a fit of force constants to given forces (8 atoms, 1,350 three-phonon q-points): 5.2 min on 16 vCPUs (Intel Xeon).", "Together these used 11 vCPU-hours."]}}